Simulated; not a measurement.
{"formula": "Ba4TeSe3", "space_group": "Pmmm", "property": "refractive index and optical absorption", "method": {"name": "r²SCAN+rVV10 by independent particles, moved to HSE06's gap, without excitons, local fields, phonons or spin–orbit coupling", "program": "dft", "known_error": "In our tests on 54 crystals with direct gaps over 1.2 eV, it missed the refractive index measured below the gap by 3% on average, while Abbe numbers were about a quarter too high, and absorption near the edge was often only half the measured."}, "notes": ["If p, d or f levels of Te form a band edge, spin–orbit coupling mixes them, which can brighten a weak or forbidden transition, though not one that parity forbids, and can shrink the spread between polarisations.", "The onsets share the error of HSE06's gap. In our tests on 150 semiconductors to which it gave 1 to 4 eV, HSE06 missed the measured gap by 0.3 eV on average, and was up to about 1 eV too narrow in ionic ones.", "The remaining notes are on the crystal's structure and ground state.", "The gap in r²SCAN+rVV10 is typically 20 to 30% too narrow, by our tests.", "With spin–orbit coupling a gap in r²SCAN+rVV10 is usually too narrow, so it needn't be nearer the real one than the gap without."], "caution": "Some of these results are doubtful; see the notes after them.", "values": {"refractive_index_at_long_wavelengths": 2.23, "electronic_permittivity": 4.99, "refractive_index_at_589_nm": 2.39, "birefringence_at_long_wavelengths": 0.002, "birefringence_at_589_nm": 0.007, "abbe_number": null, "onset_of_direct_absorption_at_1_per_μm_eV": 2.8, "onset_above_band_gap_eV": 0.24, "onset_of_direct_absorption_at_10_per_μm_eV": 3.09, "direct_absorption_at_589_nm_per_μm": 0, "efficiency_of_an_ideal_solar_cell_0.5_μm_thick_by_direct_absorption_percent": 7.2}, "structure": {"cell": {"a": 4.738, "b": 6.729, "c": 9.503}, "sites": [["Ba", "1a", 0, 0, 0], ["Ba", "1c", 0, 0, 0.5], ["Ba", "2t", 0.5, 0.5, 0.2625], ["Te", "1e", 0, 0.5, 0], ["Se", "1g", 0, 0.5, 0.5], ["Se", "2s", 0.5, 0, 0.253]], "relaxed_in": "r²SCAN+rVV10", "starting_structure": "a calculated one from the Open Quantum Materials Database"}, "ground_state": {"method": "r²SCAN+rVV10", "program": "dft", "energy_above_hull_meV_per_atom": 19, "magnetic_order": "none"}, "notes_on_the_results": {"notes": ["Every transition is moved up by 0.45 eV, which makes the least direct gap 2.56 eV, as in HSE06. That is also its band gap.", "The transition across r²SCAN+rVV10's least direct gap, at Γ, is weak: its Kane energy 2|p|²/m is 0.20 eV, as a mean over polarisations (0.59 along a, 0.00 along b and 0.00 along c). The first transition at that point whose mean Kane energy is 1 eV or more lies 0.32 eV higher.", "Some polarisation reaches 1 per μm at 2.75 eV, and at 2.88 eV all of them do, a spread of 0.13 eV. By axis, it is first reached at 2.75 eV along a, 2.88 eV along b and 2.79 eV along c.", "Up to 10 eV, the mean ε₂, smoothed, has a peak of 7.8 at 6.3 eV.", "The mean index rises by 0.1674 from 656 to 486 nm, for an Abbe number of 8.3, which doesn't count, since the crystal absorbs at or near those wavelengths.", "Sunlight (AM1.5G) offers 5.6 mA/cm² above the band gap of 2.55 eV, of which a film 500 nm thick on a mirror, with no reflection at its front, absorbs 3.5. With only the radiative loss of a perfect absorber with that gap, a film's efficiency would be 7.2%.", "Spin–orbit coupling, which is left out, narrows the least direct gap by 0.20 eV, and may move the onsets by as much."]}, "run_times": {"this_property": ["HSE06 single point with band energies (8 atoms, 32 k-points, bands at 1 k-point): 20 s on 16 vCPUs (AMD EPYC).", "r²SCAN+rVV10 single point with independent-particle optics, 2 runs (8 atoms, 60 k-points): 25 s (1 k-point for the optics, 38 empty bands) and 10 min (72 empty bands) on 4 vCPUs (AMD EPYC).", "Together these used 48 vCPU-minutes."]}}